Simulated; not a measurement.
{"formula": "La2MgMoO6", "space_group": "P2_1/c", "property": "altermagnetism and spin splitting", "method": {"name": "r²SCAN+U (U = 2.7 eV on Mo)", "program": "dft", "known_error": "Its classing of a given order agreed with a second analysis for all 137 antiferromagnets in our tests, so it is as sure as the calculated order and structure."}, "notes": ["These values belong to the calculated collinear order, which may well not be the real one, and another order would have others.", "In the calculated order, spins are opposed in half of the Mo–Mo pairs at 5.62 Å and in 1/3 at 5.65 Å. The real crystal's pattern can be another.", "The remaining notes are on the crystal's structure and ground state.", "The gap in r²SCAN+U may be too narrow, but a U on Mo or W can also open a gap in a crystal that is really a metal.", "r²SCAN+U can choose the wrong magnetic order, or give one to a crystal that really has none."], "structure": {"cell": {"a": 5.643, "b": 5.705, "c": 9.675, "beta": 125.12}, "sites": [["La", "4e", 0.2356, 0.0417, 0.7477], ["Mg", "2a", 0, 0, 0], ["Mo", "2d", 0.5, 0, 0.5], ["O", "4e", 0.1556, 0.2099, 0.4508], ["O", "4e", 0.25, 0.7159, 0.4536], ["O", "4e", 0.342, 0.0222, 0.2538]], "relaxed_in": "r²SCAN+U (U = 2.7 eV on Mo)", "starting_structure": "a calculated one from the Alexandria database"}, "values": {"is_altermagnet": false, "largest_spin_moment_within_a_sphere_μB": 1.08, "best_other_order_less_best_altermagnet_meV_per_magnetic_atom": -2.7}, "ground_state": {"method": "r²SCAN+U", "program": "dft", "energy_above_hull_meV_per_atom": 0, "magnetic_order": "antiferromagnetic"}, "notes_on_the_results": {"notes": ["It isn't an altermagnet, since a translation takes one spin's atoms to the other's, which makes the two spins' bands the same at every k-point. Of the orders that were searched, the best altermagnet lies 2.7 meV per Mo higher. That compares the best order of each sort on the structure and k-points of the search's rougher runs, and so leaves out what each gains by relaxing."]}}